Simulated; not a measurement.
{"formula": "K2ZnSb(SH)S3", "space_group": "P-1", "property": "band gap under pressure", "method": {"name": "r²SCAN, from cells of slightly less and more volume with the shape and atoms relaxed, at 0 K", "program": "dft", "known_error": "In our tests of r²SCAN on nine mostly stiff crystals without moments, the gap's dE/d ln V was on average 1.0 eV from the measured one and its dE/dP 7 meV per GPa, though a soft crystal's error per GPa can be many times that."}, "notes": ["The slopes leave out spin–orbit coupling, which can change them.", "The remaining notes are on the crystal's structure and ground state.", "The gap in r²SCAN is typically 20 to 30% too narrow, by our tests."], "caution": "Some of these results are doubtful; see the notes after them.", "values": {"gap_slope_with_pressure_meV_per_GPa": -34.6, "gap_slope_with_log_volume_eV": 0.75, "least_direct_gap_slope_with_log_volume_eV": 0.47, "hydrostatic_bulk_modulus_GPa": 21.7}, "structure": {"cell": {"a": 7.101, "b": 7.383, "c": 8.703, "alpha": 78.2, "beta": 89.04, "gamma": 86.51}, "sites": [["K", "2i", 0.205, 0.154, 0.0563], ["K", "2i", 0.268, 0.8866, 0.5828], ["Zn", "2i", 0.2617, 0.6241, 0.2147], ["Sb", "2i", 0.2523, 0.395, 0.6188], ["H", "2i", 0.4009, 0.6319, 0.9069], ["S", "2i", 0.0062, 0.8049, 0.2948], ["S", "2i", 0.2192, 0.6129, 0.9501], ["S", "2i", 0.3041, 0.3216, 0.3589], ["S", "2i", 0.4956, 0.1804, 0.7573]], "relaxed_in": "r²SCAN", "starting_structure": "a calculated one from the Open Quantum Materials Database"}, "ground_state": {"method": "r²SCAN", "program": "dft", "energy_above_hull_meV_per_atom": 0, "band_gap_eV": 3.14, "band_gap_with_spin_orbit_eV": 3.11, "magnetic_order": "none"}, "notes_on_the_results": {"notes": ["With 2% less and more volume (steps of 0.02 in ln V), and the shape and atoms relaxed, the pressure changes by +0.46 and −0.41 GPa, which is a bulk modulus of 21.7 GPa. Each 1% of volume changes a by 0.24%, b by 0.42% and c by 0.34%, and the angles too.", "The r²SCAN gap changes by −17 meV when squeezed and by +13 meV when stretched, so dE/d ln V is 0.75 eV and dE/dP is −34.6 meV per GPa.", "The least direct gap changes by −11 meV when squeezed and by +8 meV when stretched, so its dE/d ln V is 0.47 eV and its dE/dP is −21.7 meV per GPa.", "A slope of under 1 eV in the volume is within the method's error, so even its sign is unsure."]}, "run_times": {"this_property": ["r²SCAN relaxation in a fixed cell, 9 runs (18 atoms, 90 k-points): from 16 s (1 step) to 54 s (6 steps) on 16 vCPUs (AMD EPYC), summing to 5.8 min.", "r²SCAN single point with band energies, 3 runs (18 atoms, 24 k-points, bands at 55 k-points): 11 to 16 s each on 16 vCPUs (AMD EPYC), summing to 40 s.", "Together these used 1.7 vCPU-hours."]}}